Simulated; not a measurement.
{"formula": "Na2TiO2S", "space_group": "C2/c", "property": "spin–orbit splittings at the band edges", "method": {"name": "r²SCAN with spin–orbit coupling", "program": "dft", "known_error": "In our tests on 11 semiconductors with no atom heavier than tellurium, r²SCAN's split-off energies were typically 5% under the measured ones (in Carrier and Wei, arXiv:cond-mat/0403409), while its gaps are usually too narrow, and its spin splittings have had only one test against measurement (Sakano et al., arXiv:1205.3005)."}, "notes": ["The bands, and so the gap, were made self-consistent with spin–orbit coupling, with no atom moved.", "The crystal has an inversion, which with time reversal keeps every level twofold, so no band's spins are split.", "The remaining notes are on the crystal's structure and ground state.", "In a wide-gap oxide of Ti, V, Nb, Ta, Mo or W, the gap in r²SCAN is typically 0 to 15% below the measured edge of absorption, by our tests."], "values": {"r²SCAN_gap_without_the_coupling_eV": 3.01, "r²SCAN_gap_with_the_coupling_eV": 3.01, "valence_top_at": "Γ", "conduction_bottom_at": "Γ", "valence_spin_splitting_meV": 0, "valence_spin_splitting_coefficient_α_eV_Å": 0, "conduction_spin_splitting_meV": 0, "conduction_spin_splitting_coefficient_α_eV_Å": 0}, "structure": {"cell": {"a": 5.745, "b": 13.24, "c": 5.394, "beta": 92.52}, "sites": [["Na", "4e", 0, 0.0674, 0.25], ["Na", "4e", 0, 0.7526, 0.25], ["Ti", "4e", 0, 0.4563, 0.25], ["O", "8f", 0.2135, 0.4915, 0.9953], ["S", "4e", 0, 0.282, 0.25]], "relaxed_in": "r²SCAN", "starting_structure": "a calculated one, made by putting other elements into a structure from the Materials Project or the Crystallography Open Database and relaxing it with the learned potential PET-OMat"}, "ground_state": {"method": "r²SCAN", "program": "dft", "energy_above_hull_meV_per_atom": 25, "magnetic_order": "none"}, "notes_on_the_results": {"notes": ["Without the coupling, neither edge is a threefold level that lies clear of the other bands, so no split-off energy is given."]}, "run_times": {"this_property": ["r²SCAN+SOC single point with band energies (12 atoms, 48 k-points, with a search for the band edges over many further k-points): 9 s on 16 vCPUs (AMD EPYC)."]}}